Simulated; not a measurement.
{"formula": "Sr4CoNbO8", "space_group": "Cmmm", "property": "refractive index and optical absorption", "method": {"name": "r²SCAN+U by independent particles, moved to HSE06's gap, without excitons, local fields, phonons or spin–orbit coupling", "program": "dft"}, "notes": ["The onsets share the error of HSE06's gap. In our tests on eight compounds of Cr, Fe, Co or Ni without moments, HSE06's gap was always wider than the measured one, by 0.5 to 2.3 eV, about as much as it lay above plain r²SCAN's.", "Coordinates of k are in the reciprocal axes of the conventional cell.", "The remaining notes are on the crystal's structure and ground state.", "In a compound of low-spin Fe, Co or Ni without moments, the gap in r²SCAN+U can be too wide as well as too narrow."], "caution": "Some of these results are doubtful; see the notes after them.", "structure": {"cell": {"a": 5.456, "b": 12.669, "c": 5.439}, "sites": [["Sr", "4i", 0, 0.3515, 0], ["Sr", "4j", 0, 0.1442, 0.5], ["Co", "2a", 0, 0, 0], ["Nb", "2c", 0.5, 0, 0.5], ["O", "4i", 0, 0.1575, 0], ["O", "4j", 0, 0.3399, 0.5], ["O", "8o", 0.2467, 0, 0.2468]], "relaxed_in": "r²SCAN+U (U = 2.3 eV on Co)", "starting_structure": "a calculated one from the Materials Project"}, "values": {"refractive_index_at_long_wavelengths": 2.06, "electronic_permittivity": 4.24, "refractive_index_at_589_nm": 2.11, "refractive_index_at_589_nm_by_polarisation": {"along a": 2.11, "along b": 2.12, "along c": 2.11}, "birefringence_at_long_wavelengths": 0.012, "birefringence_at_589_nm": 0.016, "abbe_number": 26, "onset_of_direct_absorption_at_1_per_μm_eV": 4.21, "onset_above_band_gap_eV": 0.56, "onset_of_direct_absorption_at_10_per_μm_eV": 4.72, "direct_absorption_at_589_nm_per_μm": 0, "efficiency_of_an_ideal_solar_cell_0.5_μm_thick_by_direct_absorption_percent": 0.0}, "ground_state": {"method": "r²SCAN+U", "program": "dft", "energy_above_hull_meV_per_atom": 0, "magnetic_order": "none"}, "notes_on_the_results": {"notes": ["The shift to HSE06's gap, of 1.32 eV, is probably set by d or f levels. It would then be false for the other transitions, and this spectrum far from the real one.", "Every transition is moved up by 1.32 eV, which makes the least direct gap 3.64 eV, as in HSE06. That is also its band gap.", "The transition across r²SCAN+U's least direct gap, at the zone-boundary point k = (0, 1, 0), is forbidden or nearly so: its Kane energy 2|p|²/m is under 0.01 eV. The first transition at that point whose mean Kane energy is 1 eV or more lies 1.69 eV higher.", "Direct absorption that is under 1 per μm, but can still matter in a thick piece, begins at the least direct gap of 3.64 eV.", "Some polarisation reaches 1 per μm at 4.18 eV, and at 4.56 eV all of them do, a spread of 0.39 eV. By axis, it is first reached at 4.19 eV along a, 4.56 eV along b and 4.18 eV along c.", "Up to 11 eV, the mean ε₂, smoothed by 0.1 eV, has peaks of 3.7 at 5.2 eV, 7.0 at 5.9 eV and 5.5 at 7.1 eV.", "If this gap lies between the filled and the empty d levels of Co, HSE06 may overstate it, since in pyrite it sets such levels over 1 eV farther apart than GW does (Zhang and Jiang, 2021, Front. Chem. 9, 747972). The onsets would then be too high, and the index too low."], "on_the_method": {"known_error": "In our test on pyrite, in which so large a shift was set by d levels, this method put the edge of absorption over 1 eV too high."}}, "run_times": {"this_property": ["HSE06 single point with band energies (14 atoms, 75 k-points, bands at 5 k-points): 30 s on 16 vCPUs (AMD EPYC).", "r²SCAN+U single point with independent-particle optics, 2 runs (14 atoms, 200 k-points): 27 s (1 k-point for the optics, 51 empty bands) and 9.6 min (72 empty bands, k·p interpolation between the k-points) on 4 vCPUs (AMD EPYC).", "Together these used 48 vCPU-minutes."]}}